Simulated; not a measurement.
{"formula": "MgNiSi", "space_group": "P4/nmm", "property": "orbital make-up of the electronic states", "method": {"name": "r²SCAN, with Löwdin's projections of the states", "program": "our DFT code", "known_error": "In our tests on 61 crystals, our DFT code and VASP agreed within 0.05 eV on a centre and 1 point on a share nine times in ten, but another choice of orbitals often changes a share by 10 to 60% of itself, and typically moves a centre by 0.1 eV, or by 0.3 for an early metal's d and 0.7 for a metal's p."}, "notes": ["Our DFT code projects the states on free atoms' orbitals, made orthogonal by Löwdin's method, and our own script averages over energy, so counts and shares are approximate.", "A shell's centre is the mean energy of the middle 80% of its filled states, over all its element's atoms, and its marks are the means around their 10% and 90% points. Its count includes its share of the bonds, so a formally empty shell has one too.", "Energies are from the Fermi level, and states are counted down to −12 eV, or −17 for Si 3p. A shell may have gaps between its marks, so its centre is a mean and needn't be a level. Weight in a distant band can pull a mark far out, and the centre too.", "Densities of states are of both spins, and are converged to about 5%, except beside narrow peaks and in dips. Those at the Fermi level are averaged over about 0.1 eV, so beside a steep edge they take in its tail.", "The rest of the states lies in shells that aren't named, such as most elements' outer s, or in no orbital, as between the atoms. Most metals' empty p shells aren't projected on, so their neighbours' counts and shares take in part of that weight."], "caution": "The crystal's structure or ground state is in some doubt; see the notes after the results.", "structure": {"origin_choice": 2, "cell": {"a": 3.854, "c": 6.007}, "sites": [["Mg", "2c", 0.25, 0.25, 0.3272], ["Ni", "2a", 0.75, 0.25, 0], ["Si", "2c", 0.25, 0.25, 0.7875]], "relaxed_in": "r²SCAN", "starting_structure": "a calculated one from the Alexandria database"}, "values": {"filled_shells": {"Ni 3d": {"electrons_per_atom": 8.9, "centre_eV": -2.51, "lower_mark_eV": -4.2, "upper_mark_eV": -1.0}, "Si 3p": {"electrons_per_atom": 3.7, "centre_eV": -3.51, "lower_mark_eV": -5.8, "upper_mark_eV": -0.7}}, "states_at_the_fermi_level_per_eV_per_atom": 0.49, "mean_states_per_eV_per_atom_in_ranges_from_the_fermi_level": {"−1.5 to 0 eV": 0.47, "−0.3 to 0 eV": 0.56, "0 to 0.3 eV": 0.46, "0 to 1.5 eV": 0.32}, "shares_at_the_fermi_level_percent": {"Ni 3d": 42, "Si 3p": 38, "the rest": 20}, "states_at_the_fermi_level_per_eV_per_atom_of_its_element": {"Ni 3d": 0.62, "Si 3p": 0.57}}, "ground_state": {"method": "r²SCAN", "program": "our DFT code", "energy_above_hull_meV_per_atom": 45, "magnetic_order": "none"}, "notes_on_the_results": {"notes": ["Within 1.5 eV of the Fermi level the density of states, per eV and atom and averaged over about 0.1 eV, is highest (0.82) at −0.40 eV. It stays above half of that from −0.78 to +0.28 eV. Within 1.5 eV of the Fermi level it is lowest (0.17) at the upper end of that range.", "The remaining notes are on the crystal's structure and ground state.", "The crystal lies 45 meV per atom above another structure of this formula, one built by analogy with a form of MgNiGe, in space group Pnma."]}, "run_times": {"this_property": ["Our DFT code, r²SCAN single point with density of states (6 atoms, 486 k-points, 3,179-point k-mesh for the density of states): 20 s on 4 vCPUs (Intel Xeon)."]}}